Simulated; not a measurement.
{"formula": "CdIn4P4Se", "space_group": "R3m", "property": "phonon spectrum", "method": {"name": "harmonic phonons by finite displacements in r²SCAN+rVV10", "program": "The DFT code for the forces and phonopy 4.13 for the dynamical matrices, with our own scripts for the force constants, their interpolation and the sums", "known_error": "In our tests of r²SCAN on insulators without moments, the highest optical frequency at Γ, without any longitudinal shift, was typically 1.3% from the measured one (91 crystals) and the entropy at 298 K 1.2% (62), with nine in ten within about 6 and 4%, but one soft polar mode was 30% too low. Those tests had phonopy's usual interpolation, and not this one, which hasn't been tested against measurement. It's least sure for the softest sound waves, which it can make too stiff or too soft, and so for the displacements, above all in layers, chains or molecules."}, "notes": ["The force constants are from frozen waves at 4 distinct wavevectors, on a superlattice that is at least 8 Å across.", "The LO–TO splitting is from Born charges and ε∞ found by perturbation theory with r²SCAN.", "The optical frequencies at Γ are without the shift of the longitudinal modes.", "On a superlattice under 10 Å across the displacements may be off by 5% or more, since it has few of the long waves on which they rest.", "The sums over the modes are given whether or not the crystal survives to each temperature, and leave out anharmonicity and thermal expansion.", "An instability between the calculated wavevectors could be missed, as could a weak one to a uniform strain.", "The Debye temperature is that of a Debye spectrum with the same mean frequency, and can lie far from the usual one, which rests on the sound waves.", "Wavevectors q are in the reciprocal axes of the conventional cell."], "caution": "The crystal's structure or ground state is in some doubt; see the notes after the results.", "structure": {"cell": {"a": 4.178, "c": 51.618}, "sites": [["Cd", "3a", 0, 0, 0], ["In", "3a", 0, 0, 0.1957], ["In", "3a", 0, 0, 0.3977], ["In", "3a", 0, 0, 0.5945], ["In", "3a", 0, 0, 0.7967], ["P", "3a", 0, 0, 0.0484], ["P", "3a", 0, 0, 0.2455], ["P", "3a", 0, 0, 0.4475], ["P", "3a", 0, 0, 0.8464], ["Se", "3a", 0, 0, 0.645]], "relaxed_in": "r²SCAN+rVV10", "starting_structure": "a calculated one, made by putting other elements into a structure from the Materials Project or the Crystallography Open Database and relaxing it with the learned potential PET-OMat"}, "values": {"has_imaginary_modes": false, "highest_frequency_cm-1": 341, "optical_frequencies_at_gamma_cm-1": [32, 32, 36, 36, 46, 46, 52, 52, 90, 92, 147, 152, 160, 160, 217, 301, 301, 302, 305, 305, 308, 308, 311, 311, 326, 328, 331], "highest_longitudinal_frequency_at_gamma_cm-1": 339, "frequencies_at_zone_boundary_cm-1": {"q = (0, 0, 3/2)": [19, 19, 21, 21, 38, 38, 47, 47, 47, 48, 52, 52, 124, 128, 158, 160, 160, 228, 301, 301, 305, 305, 308, 308, 311, 311, 326, 328, 330, 332], "q = (1/2, 0, 1/2)": [36, 47, 56, 60, 62, 66, 68, 72, 79, 81, 129, 151, 162, 166, 170, 171, 186, 203, 301, 305, 308, 309, 313, 313, 318, 321, 326, 333, 336, 338], "q = (0, 1/2, 1)": [36, 55, 56, 58, 60, 66, 66, 68, 79, 82, 130, 154, 159, 160, 170, 174, 186, 203, 302, 304, 309, 309, 312, 313, 318, 321, 326, 334, 336, 338]}, "dispersion_cm-1": {"(ζ, 0, 0)": {"ζ = 0": [0, 0, 0, 32, 32, 36, 36, 46, 46, 52, 52, 90, 92, 147, 152, 160, 165, 217, 301, 302, 304, 305, 308, 308, 310, 311, 326, 328, 331, 339], "ζ = 3/4*": [32, 42, 44, 50, 52, 59, 60, 64, 81, 94, 99, 117, 133, 138, 154, 165, 177, 207, 299, 306, 306, 309, 310, 313, 313, 316, 324, 330, 335, 340], "ζ = 3/2": [36, 55, 56, 58, 60, 66, 66, 68, 79, 82, 130, 154, 159, 160, 170, 174, 186, 203, 302, 304, 309, 309, 312, 313, 318, 321, 326, 334, 336, 338]}, "(ζ, ζ, 0)": {"ζ = 0": [0, 0, 0, 32, 32, 36, 36, 46, 46, 52, 52, 90, 92, 147, 152, 160, 165, 217, 301, 302, 304, 305, 308, 308, 310, 311, 326, 328, 331, 339], "ζ = 1/3*": [51, 52, 58, 66, 67, 76, 104, 106, 108, 108, 128, 144, 154, 154, 154, 177, 182, 201, 302, 304, 304, 311, 315, 317, 319, 319, 326, 332, 333, 336], "ζ = 1/2": [36, 55, 56, 58, 60, 66, 66, 68, 79, 82, 130, 154, 159, 160, 170, 174, 186, 203, 302, 304, 309, 309, 312, 313, 318, 321, 326, 334, 336, 338]}, "(0, 0, ζ)": {"ζ = 0": [0, 0, 0, 32, 32, 36, 36, 46, 46, 52, 52, 90, 92, 147, 152, 160, 160, 228, 301, 301, 305, 305, 308, 308, 311, 311, 326, 328, 331, 332], "ζ = 3/4*": [11, 11, 24, 28, 28, 37, 37, 46, 46, 52, 52, 70, 110, 139, 156, 160, 160, 228, 301, 301, 305, 305, 308, 308, 311, 311, 326, 328, 331, 332], "ζ = 3/2": [19, 19, 21, 21, 38, 38, 47, 47, 47, 48, 52, 52, 124, 128, 158, 160, 160, 228, 301, 301, 305, 305, 308, 308, 311, 311, 326, 328, 330, 332]}}, "density_of_states": {"bin_width_cm-1": 20, "percent_of_modes": [0, 3, 12, 12, 6, 3, 4, 8, 6, 2, 3, 0, 0, 0, 1, 24, 14, 0]}, "mean_frequency_cm-1": 190, "mean_frequency_by_element_cm-1": {"Cd": 101, "In": 122, "P": 289, "Se": 150}, "debye_temperature_of_the_mean_frequency_K": 364, "widest_gap_cm-1": 70, "branch_groups": [{"branches": 17, "range_cm-1": [0, 186], "kinetic_energy_percent": {"In": 61, "Cd": 17, "Se": 14}}, {"branches": 1, "range_cm-1": [201, 228], "kinetic_energy_percent": {"Se": 69, "In": 27}}, {"branches": 12, "range_cm-1": [298, 341], "kinetic_energy_percent": {"P": 88, "In": 11}}], "zero_point_energy_meV_per_atom": 35.3, "vibrational_free_energy_meV_per_atom": {"50 K": 34, "100 K": 29, "200 K": 9, "298 K": -21, "600 K": -157, "1000 K": -395}, "vibrational_entropy_J_per_K_mol_atoms": {"50 K": 5.4, "100 K": 13.1, "200 K": 25.4, "298 K": 34.1, "600 K": 50.7, "1000 K": 63.3}, "isochoric_heat_capacity_J_per_K_mol_atoms": {"50 K": 8.1, "100 K": 14.4, "200 K": 20.7, "298 K": 22.8, "600 K": 24.4, "1000 K": 24.7}, "isochoric_specific_heat_at_298_K_J_per_g_K": 0.295, "mean_on_site_force_constant_N_per_m": {"Cd": 95, "In": 145, "P": 164, "Se": 121}, "rms_displacement_along_one_axis_at_298_K_Å": {"Cd": 0.138, "In": 0.107, "P": 0.102, "Se": 0.119}, "rms_displacement_along_one_axis_at_0_K_Å": {"Cd": 0.047, "In": 0.041, "P": 0.05, "Se": 0.045}, "rms_displacement_by_axis_at_298_K_Å": {"Cd": {"c": 0.121, "perpendicular to c": 0.145}, "In": {"c": 0.11, "perpendicular to c": 0.106}, "P": {"c": 0.104, "perpendicular to c": 0.101}, "Se": {"c": 0.105, "perpendicular to c": 0.126}}}, "ground_state": {"method": "r²SCAN+rVV10", "program": "dft", "energy_above_hull_meV_per_atom": 11, "magnetic_order": "none"}, "notes_on_the_results": {"notes": ["For the interpolation, each force constant, apart from the dipoles' part, which is summed by Ewald's method, is shared among its pair's periodic images, with weights that fall as the seventh power of their distance, and the shares are then adjusted to meet Born and Huang's conditions of rotational invariance and zero stress. That leaves the modes at the superlattice's own wavevectors as they were calculated.", "The zone's boundary is listed only where a wave doubles the cell. The softest mode there has 77% of its kinetic energy on In and 20% on P, and moves the atoms mostly perpendicular to c.", "The dispersion's lines are in the reciprocal axes of the conventional cell, and run from Γ up to the wave that doubles the primitive cell. A point with * is interpolated, which is least sure for the lowest branches, and can make a real mode imaginary, or an imaginary one real. At ζ = 0 the longitudinal modes have their shift for that direction. On a superlattice under 10 Å across, a low mode with * can be off by half or more, as one was in our test of HfVGe.", "The remaining notes are on the crystal's structure and ground state.", "At its size, the gap in r²SCAN+rVV10 is typically 20 to 40% too narrow, by our tests, and can be under half the real one."]}, "run_times": {"this_property": ["r²SCAN+rVV10 single point (10 atoms, 200 k-points): 27 s on 4 vCPUs (AMD EPYC).", "r²SCAN+rVV10 single point, 70 runs: from 15 s (10 atoms, 200 k-points) to 97 s (20 atoms, 100 k-points) on 16 vCPUs, summing to 39 min.", "r²SCAN DFPT permittivity and Born charges with their ground state (10 atoms, 121 k-points, 484-point k-mesh for the density and further k-points of its own for the field's response): 80 s on 16 vCPUs (AMD EPYC).", "phonopy, phonon spectrum and thermal properties from given force constants (10 atoms): 2 s on 4 vCPUs (AMD EPYC).", "phonopy, phonon spectrum and thermal properties from given force constants (10 atoms): 9 s on 1 vCPU (Intel Xeon).", "phonopy, phonon density of states from given force constants (10 atoms): 3 s on 1 vCPU (Intel Xeon).", "phonopy, phonon dispersion from given force constants (10 atoms): 1 s on 1 vCPU (Intel Xeon).", "Together these used 11 vCPU-hours."]}}